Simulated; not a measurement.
{"material": "amorphous Sc₀.₉B₀.₁O₁.₅ on GaN", "family": "amorphous insulators on GaN and silicon carbide", "design": {"channel": "GaN", "host": "Sc", "guest": "B", "share": 0.1, "nitrogen": 0}, "what": "one periodic stack of amorphous Sc₀.₉B₀.₁O₁.₅ and GaN(0001), with two interfaces", "formula": "Ga120Sc41B5H18N120O78", "method": "Quenched from the melt with the learned potential PET-MAD, and partly relaxed in r²SCAN with the channel's inner planes held. The barriers use this stack's line-up, HSE06 edges for the channel, and dielectric-dependent PBE0 edges for the vibrating glass. The channel is two mirrored halves, whose backs are capped with hydrogen and face each other across a gap.", "check_against_measurements": {"summary": "Barriers for holes were compared with 18 photoemission values from three groups, mostly of simple oxides on GaN. A change of insulator within one group's values was 0.63 eV off, against 1.03 eV for predicting no change, but among the metal oxides alone it was hardly better than predicting no change. Barriers for electrons failed the same check (1.6 eV off, no better than no change), and oxynitrides, the interface's own dipole and the other properties are unchecked.", "properties": {"barrier for holes": {"bar": "missed, with an error in a change of 0.63 eV, where 0.5 was allowed and predicting no change gives 1.03", "least_change_taken_as_resolved": "0.65 eV"}}, "failed": {"barrier for electrons": "an error in a change of 1.63 eV, against a bar of 0.50 and 1.60 for predicting no change"}}, "known_limit": "Against 12 measured cases on GaN and SiC, ten of this method's conduction edges were within about 0.8 eV, as often high as low. MgO's was about 3 eV too low, and that of an oxide of Al and Ti 1.5 eV too high. So a change in the barrier for electrons between insulators was no better than predicting none.", "caveats": ["By our own rule, a cell is partly crystallised if its cations' strongest Bragg peak is over half a perfect crystal's. Glassy ones have 0.15 to 0.4 of it, and some lie between.", "The hybrid's gaps of these glasses can miss those of real films by about 2 eV either way. Silica's is 9.9 eV against a measured 8.9 (Afanas'ev and Stesmans, 2000), and MgO's barriers on GaN are 2.3 eV for holes and 0.1 for electrons, against a measured 1.2 and 2.8 (Supardan and colleagues, 2019)."], "quench_ps": 13.8, "partly_crystallised": false, "strongest_bragg_peak_of_the_cations": 0.381, "barriers_ev": {"electrons": 1.601, "holes": 1.294}, "r2scan_gap_at_one_k_point_ev": 2.376, "largest_force_left_ev_angstrom": 0.047, "structure_from_learned_potential": {"lattice_angstrom": [[9.567, 5.524, 0.0], [-9.567, 5.524, 0.0], [0.0, 0.0, 46.885]], "sites_fractional": [["Ga", 0.0077, 0.5068, 0.5955], ["Ga", 0.1745, 0.8409, 0.5997], ["Ga", 0.0064, 0.0066, 0.5996], ["Ga", 0.1732, 0.3397, 0.5983], ["Ga", 0.3413, 0.6754, 0.5981], ["Ga", 0.3396, 0.175, 0.5986], ["Ga", 0.5038, 0.5058, 0.6005], ["Ga", 0.6749, 0.8412, 0.6004], ["Ga", 0.5084, 0.0074, 0.599], ["Ga", 0.6705, 0.3387, 0.5958], ["Ga", 0.8404, 0.6801, 0.5968], ["Ga", 0.8387, 0.1717, 0.5999], ["N", 0.1747, 0.6759, 0.5843], ["N", 0.3417, 0.0084, 0.5852], ["N", 0.1721, 0.1725, 0.5851], ["N", 0.3383, 0.5065, 0.5849], ["N", 0.509, 0.8413, 0.5854], ["N", 0.5037, 0.3409, 0.5845], ["N", 0.6689, 0.6725, 0.5854], ["N", 0.8394, 0.005, 0.5854], ["N", 0.6739, 0.1722, 0.5846], ["N", 0.8388, 0.5089, 0.5844], ["N", 0.0098, 0.843, 0.5846], ["N", 0.0043, 0.3364, 0.5846], ["Ga", 0.1684, 0.6688, 0.5429], ["Ga", 0.3345, 0.0011, 0.5435], ["Ga", 0.1671, 0.167, 0.5434], ["Ga", 0.3341, 0.5007, 0.5433], ["Ga", 0.5017, 0.8346, 0.5435], ["Ga", 0.4997, 0.3345, 0.543], ["Ga", 0.666, 0.6673, 0.5436], ["Ga", 0.834, 0.0002, 0.5437], ["Ga", 0.6677, 0.1666, 0.543], ["Ga", 0.834, 0.5014, 0.5426], ["Ga", 0.0021, 0.8352, 0.5431], ["Ga", 0.0002, 0.3326, 0.543], ["N", 0.0, 0.5, 0.5294], ["N", 0.1667, 0.8333, 0.5294], ["N", 0.0, 0.0, 0.5294], ["N", 0.1667, 0.3333, 0.5294], ["N", 0.3333, 0.6667, 0.5294], ["N", 0.3333, 0.1667, 0.5294], ["N", 0.5, 0.5, 0.5294], ["N", 0.6667, 0.8333, 0.5294], ["N", 0.5, 0.0, 0.5294], ["N", 0.6667, 0.3333, 0.5294], ["N", 0.8333, 0.6667, 0.5294], ["N", 0.8333, 0.1667, 0.5294], ["Ga", 0.0, 0.5, 0.4876], ["Ga", 0.1667, 0.8333, 0.4876], ["Ga", 0.0, 0.0, 0.4876], ["Ga", 0.1667, 0.3333, 0.4876], ["Ga", 0.3333, 0.6667, 0.4876], ["Ga", 0.3333, 0.1667, 0.4876], ["Ga", 0.5, 0.5, 0.4876], ["Ga", 0.6667, 0.8333, 0.4876], ["Ga", 0.5, 0.0, 0.4876], ["Ga", 0.6667, 0.3333, 0.4876], ["Ga", 0.8333, 0.6667, 0.4876], ["Ga", 0.8333, 0.1667, 0.4876], ["N", 0.1667, 0.6667, 0.474], ["N", 0.3333, 1.0, 0.474], ["N", 0.1667, 0.1667, 0.474], ["N", 0.3333, 0.5, 0.474], ["N", 0.5, 0.8333, 0.474], ["N", 0.5, 0.3333, 0.474], ["N", 0.6667, 0.6667, 0.474], ["N", 0.8333, 1.0, 0.474], ["N", 0.6667, 0.1667, 0.474], ["N", 0.8333, 0.5, 0.474], ["N", 0.0, 0.8333, 0.474], ["N", 1.0, 0.3333, 0.474], ["Ga", 0.1667, 0.6667, 0.4323], ["Ga", 0.3333, 1.0, 0.4323], ["Ga", 0.1667, 0.1667, 0.4323], ["Ga", 0.3333, 0.5, 0.4323], ["Ga", 0.5, 0.8333, 0.4323], ["Ga", 0.5, 0.3333, 0.4323], ["Ga", 0.6667, 0.6667, 0.4323], ["Ga", 0.8333, 1.0, 0.4323], ["Ga", 0.6667, 0.1667, 0.4323], ["Ga", 0.8333, 0.5, 0.4323], ["Ga", 0.0, 0.8333, 0.4323], ["Ga", 1.0, 0.3333, 0.4323], ["N", 0.0, 0.5, 0.4186], ["N", 0.1667, 0.8333, 0.4186], ["N", 0.0, 0.0, 0.4186], ["N", 0.1667, 0.3333, 0.4186], ["N", 0.3333, 0.6667, 0.4186], ["N", 0.3333, 0.1667, 0.4186], ["N", 0.5, 0.5, 0.4186], ["N", 0.6667, 0.8333, 0.4186], ["N", 0.5, 0.0, 0.4186], ["N", 0.6667, 0.3333, 0.4186], ["N", 0.8333, 0.6667, 0.4186], ["N", 0.8333, 0.1667, 0.4186], ["Ga", 0.0, 0.5, 0.3769], ["Ga", 0.1667, 0.8333, 0.3769], ["Ga", 0.0, 0.0, 0.3769], ["Ga", 0.1667, 0.3333, 0.3769], ["Ga", 0.3333, 0.6667, 0.3769], ["Ga", 0.3333, 0.1667, 0.3769], ["Ga", 0.5, 0.5, 0.3769], ["Ga", 0.6667, 0.8333, 0.3769], ["Ga", 0.5, 0.0, 0.3769], ["Ga", 0.6667, 0.3333, 0.3769], ["Ga", 0.8333, 0.6667, 0.3769], ["Ga", 0.8333, 0.1667, 0.3769], ["N", 0.1667, 0.6667, 0.3632], ["N", 0.3333, 1.0, 0.3632], ["N", 0.1667, 0.1667, 0.3632], ["N", 0.3333, 0.5, 0.3632], ["N", 0.5, 0.8333, 0.3632], ["N", 0.5, 0.3333, 0.3632], ["N", 0.6667, 0.6667, 0.3632], ["N", 0.8333, 1.0, 0.3632], ["N", 0.6667, 0.1667, 0.3632], ["N", 0.8333, 0.5, 0.3632], ["N", 0.0, 0.8333, 0.3632], ["N", 1.0, 0.3333, 0.3632], ["H", 0.3333, 1.0, 0.3415], ["H", 0.1667, 0.1667, 0.3415], ["H", 0.3333, 0.5, 0.3415], ["H", 0.5, 0.8333, 0.3415], ["H", 0.6667, 0.6667, 0.3415], ["H", 0.6667, 0.1667, 0.3415], ["H", 0.8333, 0.5, 0.3415], ["H", 0.0, 0.8333, 0.3415], ["H", 1.0, 0.3333, 0.3415], ["Ga", 0.0012, 0.5006, 0.0004], ["Ga", 0.1687, 0.8334, 0.002], ["Ga", 0.999, 0.0003, 0.9991], ["Ga", 0.1671, 0.3314, 0.9988], ["Ga", 0.3348, 0.6661, 0.0013], ["Ga", 0.3344, 0.1651, 0.0004], ["Ga", 0.5011, 0.4969, 0.0003], ["Ga", 0.6687, 0.8338, 0.9999], ["Ga", 0.503, 0.0009, 0.0007], ["Ga", 0.6692, 0.3352, 0.0003], ["Ga", 0.8344, 0.666, 0.9989], ["Ga", 0.8362, 0.1666, 0.9992], ["N", 0.168, 0.6658, 0.0144], ["N", 0.3371, 0.0014, 0.0146], ["N", 0.1655, 0.1654, 0.0133], ["N", 0.3335, 0.4971, 0.0133], ["N", 0.5021, 0.8325, 0.0141], ["N", 0.5009, 0.3319, 0.0138], ["N", 0.6665, 0.6657, 0.0133], ["N", 0.834, 0.0001, 0.0133], ["N", 0.6705, 0.1682, 0.0133], ["N", 0.8362, 0.5025, 0.014], ["N", 0.9996, 0.8341, 0.0132], ["N", 0.0018, 0.3321, 0.0133], ["Ga", 0.1667, 0.6662, 0.0557], ["Ga", 0.3343, 0.0007, 0.0557], ["Ga", 0.1662, 0.1665, 0.055], ["Ga", 0.3332, 0.4991, 0.0552], ["Ga", 0.5006, 0.8333, 0.0555], ["Ga", 0.5002, 0.3331, 0.0554], ["Ga", 0.6669, 0.6666, 0.055], ["Ga", 0.8336, 0.0002, 0.0551], ["Ga", 0.6676, 0.1671, 0.0551], ["Ga", 0.8339, 0.5008, 0.0553], ["Ga", 0.9994, 0.8334, 0.0551], ["Ga", 0.0003, 0.3329, 0.055], ["N", 0.0, 0.5, 0.069], ["N", 0.1667, 0.8333, 0.069], ["N", 0.0, 0.0, 0.069], ["N", 0.1667, 0.3333, 0.069], ["N", 0.3333, 0.6667, 0.069], ["N", 0.3333, 0.1667, 0.069], ["N", 0.5, 0.5, 0.069], ["N", 0.6667, 0.8333, 0.069], ["N", 0.5, 0.0, 0.069], ["N", 0.6667, 0.3333, 0.069], ["N", 0.8333, 0.6667, 0.069], ["N", 0.8333, 0.1667, 0.069], ["Ga", 0.0, 0.5, 0.1108], ["Ga", 0.1667, 0.8333, 0.1108], ["Ga", 0.0, 0.0, 0.1108], ["Ga", 0.1667, 0.3333, 0.1108], ["Ga", 0.3333, 0.6667, 0.1108], ["Ga", 0.3333, 0.1667, 0.1108], ["Ga", 0.5, 0.5, 0.1108], ["Ga", 0.6667, 0.8333, 0.1108], ["Ga", 0.5, 0.0, 0.1108], ["Ga", 0.6667, 0.3333, 0.1108], ["Ga", 0.8333, 0.6667, 0.1108], ["Ga", 0.8333, 0.1667, 0.1108], ["N", 0.1667, 0.6667, 0.1244], ["N", 0.3333, 1.0, 0.1244], ["N", 0.1667, 0.1667, 0.1244], ["N", 0.3333, 0.5, 0.1244], ["N", 0.5, 0.8333, 0.1244], ["N", 0.5, 0.3333, 0.1244], ["N", 0.6667, 0.6667, 0.1244], ["N", 0.8333, 1.0, 0.1244], ["N", 0.6667, 0.1667, 0.1244], ["N", 0.8333, 0.5, 0.1244], ["N", 0.0, 0.8333, 0.1244], ["N", 1.0, 0.3333, 0.1244], ["Ga", 0.1667, 0.6667, 0.1662], ["Ga", 0.3333, 1.0, 0.1662], ["Ga", 0.1667, 0.1667, 0.1662], ["Ga", 0.3333, 0.5, 0.1662], ["Ga", 0.5, 0.8333, 0.1662], ["Ga", 0.5, 0.3333, 0.1662], ["Ga", 0.6667, 0.6667, 0.1662], ["Ga", 0.8333, 1.0, 0.1662], ["Ga", 0.6667, 0.1667, 0.1662], ["Ga", 0.8333, 0.5, 0.1662], ["Ga", 0.0, 0.8333, 0.1662], ["Ga", 1.0, 0.3333, 0.1662], ["N", 0.0, 0.5, 0.1798], ["N", 0.1667, 0.8333, 0.1798], ["N", 0.0, 0.0, 0.1798], ["N", 0.1667, 0.3333, 0.1798], ["N", 0.3333, 0.6667, 0.1798], ["N", 0.3333, 0.1667, 0.1798], ["N", 0.5, 0.5, 0.1798], ["N", 0.6667, 0.8333, 0.1798], ["N", 0.5, 0.0, 0.1798], ["N", 0.6667, 0.3333, 0.1798], ["N", 0.8333, 0.6667, 0.1798], ["N", 0.8333, 0.1667, 0.1798], ["Ga", 0.0, 0.5, 0.2216], ["Ga", 0.1667, 0.8333, 0.2216], ["Ga", 0.0, 0.0, 0.2216], ["Ga", 0.1667, 0.3333, 0.2216], ["Ga", 0.3333, 0.6667, 0.2216], ["Ga", 0.3333, 0.1667, 0.2216], ["Ga", 0.5, 0.5, 0.2216], ["Ga", 0.6667, 0.8333, 0.2216], ["Ga", 0.5, 0.0, 0.2216], ["Ga", 0.6667, 0.3333, 0.2216], ["Ga", 0.8333, 0.6667, 0.2216], ["Ga", 0.8333, 0.1667, 0.2216], ["N", 0.1667, 0.6667, 0.2352], ["N", 0.3333, 1.0, 0.2352], ["N", 0.1667, 0.1667, 0.2352], ["N", 0.3333, 0.5, 0.2352], ["N", 0.5, 0.8333, 0.2352], ["N", 0.5, 0.3333, 0.2352], ["N", 0.6667, 0.6667, 0.2352], ["N", 0.8333, 1.0, 0.2352], ["N", 0.6667, 0.1667, 0.2352], ["N", 0.8333, 0.5, 0.2352], ["N", 0.0, 0.8333, 0.2352], ["N", 1.0, 0.3333, 0.2352], ["H", 0.3333, 1.0, 0.257], ["H", 0.1667, 0.1667, 0.257], ["H", 0.3333, 0.5, 0.257], ["H", 0.5, 0.8333, 0.257], ["H", 0.6667, 0.6667, 0.257], ["H", 0.6667, 0.1667, 0.257], ["H", 0.8333, 0.5, 0.257], ["H", 0.0, 0.8333, 0.257], ["H", 1.0, 0.3333, 0.257], ["O", 0.8749, 0.0244, 0.6889], ["O", 0.1739, 0.3461, 0.6383], ["O", 0.0362, 0.5326, 0.7336], ["Sc", 0.8316, 0.3373, 0.9382], ["O", 0.5026, 0.323, 0.6903], ["Sc", 0.6368, 0.2753, 0.8859], ["O", 0.3161, 0.1639, 0.9615], ["O", 0.6753, 0.3475, 0.6352], ["O", 0.8408, 0.1629, 0.9587], ["O", 0.9047, 0.1678, 0.8675], ["Sc", 0.6862, 0.0201, 0.6673], ["O", 0.107, 0.1814, 0.7539], ["O", 0.1877, 0.8493, 0.9634], ["O", 0.1693, 0.3321, 0.9581], ["O", 0.264, 0.4106, 0.7356], ["Sc", 0.039, 0.0451, 0.7167], ["O", 0.5537, 0.9817, 0.8142], ["O", 0.8427, 0.1575, 0.6391], ["O", 0.5265, 0.0215, 0.639], ["O", 0.1613, 0.4333, 0.8501], ["O", 0.6701, 0.1811, 0.6901], ["O", 0.2902, 0.9628, 0.9126], ["O", 0.8545, 0.6939, 0.6363], ["Sc", 0.3298, 0.4227, 0.8686], ["O", 0.6877, 0.3578, 0.9616], ["O", 0.3343, 0.5056, 0.9101], ["O", 0.0298, 0.3659, 0.6878], ["Sc", 0.6809, 0.503, 0.9347], ["Sc", 0.5237, 0.1936, 0.6588], ["Sc", 0.0105, 0.1734, 0.9313], ["Sc", 0.374, 0.695, 0.8877], ["Sc", 0.1705, 0.5187, 0.6569], ["O", 0.0166, 0.0116, 0.6393], ["Sc", 0.7489, 0.1367, 0.834], ["O", 0.886, 0.68, 0.7378], ["B", 0.8186, 0.038, 0.8782], ["O", 0.345, 0.6862, 0.6376], ["O", 0.4978, 0.4891, 0.9597], ["Sc", 0.5279, 0.1895, 0.7191], ["Sc", 0.1165, 0.7814, 0.8882], ["O", 0.2034, 0.8685, 0.6384], ["Sc", 0.5159, 0.6668, 0.9395], ["O", 0.4741, 0.3174, 0.9041], ["O", 0.2939, 0.092, 0.8102], ["Sc", 0.4435, 0.857, 0.7766], ["Sc", 0.3388, 0.847, 0.94], ["Sc", 0.1656, 0.5077, 0.9377], ["Sc", 0.0839, 0.3201, 0.8099], ["Sc", 0.4225, 0.563, 0.7661], ["O", 0.5108, 0.9879, 0.9617], ["Sc", 0.6646, 0.0075, 0.9351], ["O", 0.6962, 0.3555, 0.7326], ["O", 0.1724, 0.1762, 0.6852], ["O", 0.479, 0.1225, 0.8622], ["B", 0.9454, 0.7889, 0.7566], ["O", 0.2117, 0.681, 0.9114], ["O", 0.0258, 0.7924, 0.7795], ["B", 0.2087, 0.3172, 0.7572], ["O", 0.0048, 0.8387, 0.9125], ["O", 0.3654, 0.0296, 0.6837], ["O", 0.0978, 0.5153, 0.7981], ["B", 0.2365, 0.1595, 0.8252], ["O", 0.6863, 0.1688, 0.9129], ["O", 0.9917, 0.0025, 0.9584], ["Sc", 0.5225, 0.6799, 0.6656], ["O", 0.3369, 0.6636, 0.9614], ["O", 0.8879, 0.21, 0.806], ["O", 0.0095, 0.5139, 0.6349], ["Sc", 0.3684, 0.9741, 0.8324], ["Sc", 0.5464, 0.8026, 0.8345], ["Sc", 0.0447, 0.708, 0.7072], ["O", 0.687, 0.6795, 0.6868], ["O", 0.3354, 0.5226, 0.6834], ["Sc", 0.355, 0.3557, 0.6678], ["O", 0.6631, 0.6624, 0.9162], ["Sc", 0.8628, 0.3729, 0.7103], ["O", 0.8654, 0.5332, 0.6901], ["O", 0.0307, 0.8795, 0.6908], ["O", 0.4589, 0.6149, 0.8579], ["Sc", 0.2177, 0.5456, 0.7172], ["O", 0.4346, 0.0039, 0.7469], ["O", 0.3662, 0.7911, 0.8522], ["O", 0.7117, 0.9485, 0.8597], ["O", 0.2625, 0.3752, 0.7841], ["O", 0.327, 0.6747, 0.7517], ["O", 0.3504, 0.1908, 0.6388], ["Sc", 0.0119, 0.1922, 0.6629], ["O", 0.501, 0.8255, 0.9161], ["Sc", 0.1838, 0.6314, 0.8317], ["O", 0.8199, 0.6677, 0.9598], ["Sc", 0.9674, 0.3899, 0.8726], ["O", 0.296, 0.2405, 0.8496], ["Sc", 0.1209, 0.6632, 0.7693], ["O", 0.7902, 0.447, 0.9087], ["O", 0.113, 0.1405, 0.8143], ["Sc", 0.8375, 0.8218, 0.9325], ["Sc", 0.1595, 0.9878, 0.9397], ["O", 0.6752, 0.8382, 0.9597], ["O", 0.9507, 0.9146, 0.7514], ["O", 0.832, 0.0047, 0.9071], ["O", 0.006, 0.4866, 0.9615], ["B", 0.2941, 0.9604, 0.7414], ["Sc", 0.3544, 0.8526, 0.6645], ["O", 0.5076, 0.7283, 0.7952], ["Sc", 0.1901, 0.0163, 0.6621], ["O", 0.1986, 0.8218, 0.7365], ["Sc", 0.8485, 0.8362, 0.665], ["O", 0.1921, 0.6755, 0.6858], ["O", 0.567, 0.5535, 0.7464], ["Sc", 0.8425, 0.5187, 0.6486], ["O", 0.688, 0.8461, 0.6406], ["O", 0.5192, 0.8497, 0.6829], ["O", 0.2719, 0.8019, 0.7998], ["O", 0.778, 0.3094, 0.8551], ["O", 0.2504, 0.0566, 0.7429], ["O", 0.1777, 0.1632, 0.9127], ["Sc", 0.1252, 0.0271, 0.779], ["O", 0.2033, 0.9305, 0.8591], ["Sc", 0.6858, 0.5419, 0.7187], ["Sc", 0.3153, 0.1122, 0.8825], ["Sc", 0.3429, 0.3183, 0.9356], ["O", 0.0509, 0.6027, 0.8623], ["O", 0.0079, 0.3505, 0.9136], ["O", 0.4886, 0.5077, 0.6395]]}, "structure_after_r2scan": {"lattice_angstrom": [[9.567, 5.524, 0.0], [-9.567, 5.524, 0.0], [0.0, 0.0, 46.885]], "sites_fractional": [["Ga", 0.005, 0.5034, 0.5957], ["Ga", 0.1722, 0.8377, 0.5995], ["Ga", 0.0035, 0.0026, 0.5996], ["Ga", 0.1703, 0.3361, 0.5985], ["Ga", 0.3379, 0.6713, 0.5984], ["Ga", 0.3367, 0.1713, 0.5988], ["Ga", 0.5004, 0.5019, 0.6006], ["Ga", 0.6719, 0.837, 0.6005], ["Ga", 0.5054, 0.0037, 0.5991], ["Ga", 0.6674, 0.3347, 0.5959], ["Ga", 0.8379, 0.6762, 0.597], ["Ga", 0.836, 0.1676, 0.5998], ["N", 0.172, 0.6725, 0.5844], ["N", 0.3394, 0.0055, 0.5852], ["N", 0.1696, 0.1693, 0.5853], ["N", 0.3354, 0.5032, 0.585], ["N", 0.506, 0.8376, 0.5856], ["N", 0.5009, 0.3375, 0.5847], ["N", 0.6665, 0.6688, 0.5855], ["N", 0.8367, 0.0012, 0.5854], ["N", 0.6713, 0.1688, 0.5847], ["N", 0.836, 0.5053, 0.5845], ["N", 0.0071, 0.8393, 0.5847], ["N", 0.0019, 0.3333, 0.5847], ["Ga", 0.1682, 0.6685, 0.543], ["Ga", 0.3343, 0.0009, 0.5436], ["Ga", 0.1668, 0.1667, 0.5435], ["Ga", 0.3337, 0.5004, 0.5435], ["Ga", 0.5013, 0.8341, 0.5437], ["Ga", 0.4992, 0.3341, 0.5432], ["Ga", 0.6657, 0.6668, 0.5437], ["Ga", 0.8337, 0.9998, 0.5438], ["Ga", 0.6674, 0.1661, 0.5431], ["Ga", 0.8336, 0.5011, 0.5427], ["Ga", 0.0017, 0.8348, 0.5432], ["Ga", 1.0, 0.3322, 0.5431], ["N", 0.0, 0.5, 0.5294], ["N", 0.1667, 0.8333, 0.5294], ["N", 0.0, 0.0, 0.5294], ["N", 0.1667, 0.3333, 0.5294], ["N", 0.3333, 0.6667, 0.5294], ["N", 0.3333, 0.1667, 0.5294], ["N", 0.5, 0.5, 0.5294], ["N", 0.6667, 0.8333, 0.5294], ["N", 0.5, 0.0, 0.5294], ["N", 0.6667, 0.3333, 0.5294], ["N", 0.8333, 0.6667, 0.5294], ["N", 0.8333, 0.1667, 0.5294], ["Ga", 0.0, 0.5, 0.4876], ["Ga", 0.1667, 0.8333, 0.4876], ["Ga", 0.0, 0.0, 0.4876], ["Ga", 0.1667, 0.3333, 0.4876], ["Ga", 0.3333, 0.6667, 0.4876], ["Ga", 0.3333, 0.1667, 0.4876], ["Ga", 0.5, 0.5, 0.4876], ["Ga", 0.6667, 0.8333, 0.4876], ["Ga", 0.5, 0.0, 0.4876], ["Ga", 0.6667, 0.3333, 0.4876], ["Ga", 0.8333, 0.6667, 0.4876], ["Ga", 0.8333, 0.1667, 0.4876], ["N", 0.1667, 0.6667, 0.474], ["N", 0.3333, 1.0, 0.474], ["N", 0.1667, 0.1667, 0.474], ["N", 0.3333, 0.5, 0.474], ["N", 0.5, 0.8333, 0.474], ["N", 0.5, 0.3333, 0.474], ["N", 0.6667, 0.6667, 0.474], ["N", 0.8333, 1.0, 0.474], ["N", 0.6667, 0.1667, 0.474], ["N", 0.8333, 0.5, 0.474], ["N", 0.0, 0.8333, 0.474], ["N", 1.0, 0.3333, 0.474], ["Ga", 0.1667, 0.6667, 0.4323], ["Ga", 0.3333, 1.0, 0.4323], ["Ga", 0.1667, 0.1667, 0.4323], ["Ga", 0.3333, 0.5, 0.4323], ["Ga", 0.5, 0.8333, 0.4323], ["Ga", 0.5, 0.3333, 0.4323], ["Ga", 0.6667, 0.6667, 0.4323], ["Ga", 0.8333, 1.0, 0.4323], ["Ga", 0.6667, 0.1667, 0.4323], ["Ga", 0.8333, 0.5, 0.4323], ["Ga", 0.0, 0.8333, 0.4323], ["Ga", 1.0, 0.3333, 0.4323], ["N", 0.0, 0.5, 0.4186], ["N", 0.1667, 0.8333, 0.4186], ["N", 0.0, 0.0, 0.4186], ["N", 0.1667, 0.3333, 0.4186], ["N", 0.3333, 0.6667, 0.4186], ["N", 0.3333, 0.1667, 0.4186], ["N", 0.5, 0.5, 0.4186], ["N", 0.6667, 0.8333, 0.4186], ["N", 0.5, 0.0, 0.4186], ["N", 0.6667, 0.3333, 0.4186], ["N", 0.8333, 0.6667, 0.4186], ["N", 0.8333, 0.1667, 0.4186], ["Ga", 0.0, 0.5, 0.3769], ["Ga", 0.1667, 0.8333, 0.3769], ["Ga", 0.0, 0.0, 0.3769], ["Ga", 0.1667, 0.3333, 0.3769], ["Ga", 0.3333, 0.6667, 0.3769], ["Ga", 0.3333, 0.1667, 0.3769], ["Ga", 0.5, 0.5, 0.3769], ["Ga", 0.6667, 0.8333, 0.3769], ["Ga", 0.5, 0.0, 0.3769], ["Ga", 0.6667, 0.3333, 0.3769], ["Ga", 0.8333, 0.6667, 0.3769], ["Ga", 0.8333, 0.1667, 0.3769], ["N", 0.1667, 0.6667, 0.3632], ["N", 0.3333, 1.0, 0.3632], ["N", 0.1667, 0.1667, 0.3632], ["N", 0.3333, 0.5, 0.3632], ["N", 0.5, 0.8333, 0.3632], ["N", 0.5, 0.3333, 0.3632], ["N", 0.6667, 0.6667, 0.3632], ["N", 0.8333, 1.0, 0.3632], ["N", 0.6667, 0.1667, 0.3632], ["N", 0.8333, 0.5, 0.3632], ["N", 0.0, 0.8333, 0.3632], ["N", 1.0, 0.3333, 0.3632], ["H", 0.3333, 1.0, 0.3415], ["H", 0.1667, 0.1667, 0.3415], ["H", 0.3333, 0.5, 0.3415], ["H", 0.5, 0.8333, 0.3415], ["H", 0.6667, 0.6667, 0.3415], ["H", 0.6667, 0.1667, 0.3415], ["H", 0.8333, 0.5, 0.3415], ["H", 0.0, 0.8333, 0.3415], ["H", 1.0, 0.3333, 0.3415], ["Ga", 0.9961, 0.4972, 0.0001], ["Ga", 0.1639, 0.8308, 0.002], ["Ga", 0.9938, 0.9973, 0.9989], ["Ga", 0.1619, 0.3282, 0.9986], ["Ga", 0.3296, 0.663, 0.0009], ["Ga", 0.3291, 0.1621, 1.0], ["Ga", 0.4961, 0.4937, 0.9999], ["Ga", 0.6632, 0.8302, 0.9996], ["Ga", 0.4977, 0.9976, 0.0004], ["Ga", 0.6646, 0.3326, 0.0003], ["Ga", 0.8295, 0.6632, 0.9986], ["Ga", 0.8309, 0.1633, 0.999], ["N", 0.1633, 0.6629, 0.0141], ["N", 0.3327, 0.999, 0.0143], ["N", 0.1609, 0.1628, 0.0132], ["N", 0.3291, 0.4943, 0.013], ["N", 0.4974, 0.8296, 0.0139], ["N", 0.496, 0.329, 0.0136], ["N", 0.6619, 0.6627, 0.0131], ["N", 0.829, 0.9969, 0.0131], ["N", 0.6659, 0.1652, 0.0131], ["N", 0.8319, 0.5001, 0.0139], ["N", 0.995, 0.8317, 0.0131], ["N", 0.9972, 0.329, 0.0132], ["Ga", 0.1661, 0.6659, 0.0556], ["Ga", 0.3339, 0.0005, 0.0556], ["Ga", 0.1656, 0.1663, 0.0549], ["Ga", 0.3326, 0.4988, 0.055], ["Ga", 0.5, 0.833, 0.0553], ["Ga", 0.4995, 0.3328, 0.0553], ["Ga", 0.6662, 0.6662, 0.0549], ["Ga", 0.8329, 0.9998, 0.055], ["Ga", 0.6669, 0.1666, 0.055], ["Ga", 0.8335, 0.5006, 0.0552], ["Ga", 0.9986, 0.8331, 0.055], ["Ga", 0.9998, 0.3325, 0.0549], ["N", 0.0, 0.5, 0.069], ["N", 0.1667, 0.8333, 0.069], ["N", 0.0, 0.0, 0.069], ["N", 0.1667, 0.3333, 0.069], ["N", 0.3333, 0.6667, 0.069], ["N", 0.3333, 0.1667, 0.069], ["N", 0.5, 0.5, 0.069], ["N", 0.6667, 0.8333, 0.069], ["N", 0.5, 0.0, 0.069], ["N", 0.6667, 0.3333, 0.069], ["N", 0.8333, 0.6667, 0.069], ["N", 0.8333, 0.1667, 0.069], ["Ga", 0.0, 0.5, 0.1108], ["Ga", 0.1667, 0.8333, 0.1108], ["Ga", 0.0, 0.0, 0.1108], ["Ga", 0.1667, 0.3333, 0.1108], ["Ga", 0.3333, 0.6667, 0.1108], ["Ga", 0.3333, 0.1667, 0.1108], ["Ga", 0.5, 0.5, 0.1108], ["Ga", 0.6667, 0.8333, 0.1108], ["Ga", 0.5, 0.0, 0.1108], ["Ga", 0.6667, 0.3333, 0.1108], ["Ga", 0.8333, 0.6667, 0.1108], ["Ga", 0.8333, 0.1667, 0.1108], ["N", 0.1667, 0.6667, 0.1244], ["N", 0.3333, 1.0, 0.1244], ["N", 0.1667, 0.1667, 0.1244], ["N", 0.3333, 0.5, 0.1244], ["N", 0.5, 0.8333, 0.1244], ["N", 0.5, 0.3333, 0.1244], ["N", 0.6667, 0.6667, 0.1244], ["N", 0.8333, 1.0, 0.1244], ["N", 0.6667, 0.1667, 0.1244], ["N", 0.8333, 0.5, 0.1244], ["N", 0.0, 0.8333, 0.1244], ["N", 1.0, 0.3333, 0.1244], ["Ga", 0.1667, 0.6667, 0.1662], ["Ga", 0.3333, 1.0, 0.1662], ["Ga", 0.1667, 0.1667, 0.1662], ["Ga", 0.3333, 0.5, 0.1662], ["Ga", 0.5, 0.8333, 0.1662], ["Ga", 0.5, 0.3333, 0.1662], ["Ga", 0.6667, 0.6667, 0.1662], ["Ga", 0.8333, 1.0, 0.1662], ["Ga", 0.6667, 0.1667, 0.1662], ["Ga", 0.8333, 0.5, 0.1662], ["Ga", 0.0, 0.8333, 0.1662], ["Ga", 1.0, 0.3333, 0.1662], ["N", 0.0, 0.5, 0.1798], ["N", 0.1667, 0.8333, 0.1798], ["N", 0.0, 0.0, 0.1798], ["N", 0.1667, 0.3333, 0.1798], ["N", 0.3333, 0.6667, 0.1798], ["N", 0.3333, 0.1667, 0.1798], ["N", 0.5, 0.5, 0.1798], ["N", 0.6667, 0.8333, 0.1798], ["N", 0.5, 0.0, 0.1798], ["N", 0.6667, 0.3333, 0.1798], ["N", 0.8333, 0.6667, 0.1798], ["N", 0.8333, 0.1667, 0.1798], ["Ga", 0.0, 0.5, 0.2216], ["Ga", 0.1667, 0.8333, 0.2216], ["Ga", 0.0, 0.0, 0.2216], ["Ga", 0.1667, 0.3333, 0.2216], ["Ga", 0.3333, 0.6667, 0.2216], ["Ga", 0.3333, 0.1667, 0.2216], ["Ga", 0.5, 0.5, 0.2216], ["Ga", 0.6667, 0.8333, 0.2216], ["Ga", 0.5, 0.0, 0.2216], ["Ga", 0.6667, 0.3333, 0.2216], ["Ga", 0.8333, 0.6667, 0.2216], ["Ga", 0.8333, 0.1667, 0.2216], ["N", 0.1667, 0.6667, 0.2352], ["N", 0.3333, 1.0, 0.2352], ["N", 0.1667, 0.1667, 0.2352], ["N", 0.3333, 0.5, 0.2352], ["N", 0.5, 0.8333, 0.2352], ["N", 0.5, 0.3333, 0.2352], ["N", 0.6667, 0.6667, 0.2352], ["N", 0.8333, 1.0, 0.2352], ["N", 0.6667, 0.1667, 0.2352], ["N", 0.8333, 0.5, 0.2352], ["N", 0.0, 0.8333, 0.2352], ["N", 1.0, 0.3333, 0.2352], ["H", 0.3333, 1.0, 0.257], ["H", 0.1667, 0.1667, 0.257], ["H", 0.3333, 0.5, 0.257], ["H", 0.5, 0.8333, 0.257], ["H", 0.6667, 0.6667, 0.257], ["H", 0.6667, 0.1667, 0.257], ["H", 0.8333, 0.5, 0.257], ["H", 0.0, 0.8333, 0.257], ["H", 1.0, 0.3333, 0.257], ["O", 0.8663, 0.0134, 0.6883], ["O", 0.1672, 0.3381, 0.6385], ["O", 0.0246, 0.5201, 0.7342], ["Sc", 0.8177, 0.3268, 0.938], ["O", 0.4972, 0.3155, 0.6909], ["Sc", 0.6151, 0.2626, 0.886], ["O", 0.304, 0.1561, 0.9611], ["O", 0.6698, 0.3399, 0.6353], ["O", 0.828, 0.154, 0.9585], ["O", 0.8777, 0.1557, 0.8667], ["Sc", 0.6808, 0.0112, 0.6673], ["O", 0.0793, 0.1677, 0.7546], ["O", 0.1757, 0.8419, 0.9633], ["O", 0.1574, 0.3238, 0.9577], ["O", 0.2472, 0.3921, 0.7358], ["Sc", 0.0306, 0.0325, 0.7169], ["O", 0.5237, 0.963, 0.8137], ["O", 0.8366, 0.1491, 0.6389], ["O", 0.5195, 0.0142, 0.639], ["O", 0.1302, 0.4128, 0.849], ["O", 0.6611, 0.1698, 0.6901], ["O", 0.2736, 0.9514, 0.9121], ["O", 0.8491, 0.6855, 0.6365], ["Sc", 0.2971, 0.4069, 0.8678], ["O", 0.677, 0.3509, 0.9616], ["O", 0.3179, 0.4961, 0.9095], ["O", 0.0197, 0.3558, 0.6874], ["Sc", 0.6712, 0.4962, 0.9348], ["Sc", 0.5189, 0.1857, 0.6589], ["Sc", 0.9967, 0.1646, 0.9309], ["Sc", 0.3569, 0.6861, 0.8874], ["Sc", 0.1615, 0.5091, 0.6575], ["O", 0.0114, 0.0033, 0.6393], ["Sc", 0.7161, 0.122, 0.8342], ["O", 0.8753, 0.661, 0.7398], ["B", 0.795, 0.0262, 0.8779], ["O", 0.3368, 0.6774, 0.6379], ["O", 0.4863, 0.481, 0.9593], ["Sc", 0.5165, 0.173, 0.7188], ["Sc", 0.0988, 0.7694, 0.888], ["O", 0.1987, 0.8618, 0.6383], ["Sc", 0.5021, 0.6578, 0.9389], ["O", 0.4575, 0.3032, 0.9037], ["O", 0.2593, 0.0731, 0.8099], ["Sc", 0.4087, 0.831, 0.7752], ["Sc", 0.3251, 0.8383, 0.9396], ["Sc", 0.1519, 0.4983, 0.9374], ["Sc", 0.0478, 0.3012, 0.8092], ["Sc", 0.4097, 0.5466, 0.7659], ["O", 0.4978, 0.9793, 0.9614], ["Sc", 0.6506, 0.9976, 0.9348], ["O", 0.6852, 0.3402, 0.7327], ["O", 0.1644, 0.1654, 0.6854], ["O", 0.4584, 0.1095, 0.8611], ["B", 0.9175, 0.7747, 0.7572], ["O", 0.1964, 0.6713, 0.9113], ["O", 0.9887, 0.7832, 0.7823], ["B", 0.1843, 0.3037, 0.7578], ["O", 0.9904, 0.8299, 0.9125], ["O", 0.3593, 0.0223, 0.6843], ["O", 0.0573, 0.496, 0.7982], ["B", 0.2055, 0.1427, 0.8253], ["O", 0.6709, 0.1585, 0.9126], ["O", 0.9798, 0.9949, 0.9582], ["Sc", 0.5144, 0.6696, 0.6659], ["O", 0.3241, 0.6549, 0.9611], ["O", 0.8518, 0.1878, 0.8053], ["O", 0.0033, 0.507, 0.635], ["Sc", 0.3419, 0.9581, 0.8318], ["Sc", 0.522, 0.7904, 0.8337], ["Sc", 0.0342, 0.6956, 0.7077], ["O", 0.6789, 0.6671, 0.6868], ["O", 0.3269, 0.5131, 0.6837], ["Sc", 0.3471, 0.3462, 0.6683], ["O", 0.6504, 0.653, 0.9159], ["Sc", 0.8538, 0.3602, 0.7111], ["O", 0.856, 0.5213, 0.6907], ["O", 0.0227, 0.8673, 0.6911], ["O", 0.4251, 0.5974, 0.8563], ["Sc", 0.2098, 0.5361, 0.7177], ["O", 0.4079, 0.9957, 0.7479], ["O", 0.3413, 0.779, 0.852], ["O", 0.6851, 0.9341, 0.8602], ["O", 0.2324, 0.3641, 0.7846], ["O", 0.3376, 0.6672, 0.7479], ["O", 0.3447, 0.1827, 0.6391], ["Sc", 0.0046, 0.1829, 0.663], ["O", 0.4866, 0.8159, 0.9158], ["Sc", 0.1627, 0.6118, 0.8313], ["O", 0.8092, 0.6612, 0.9596], ["Sc", 0.9413, 0.378, 0.8728], ["O", 0.2685, 0.2245, 0.8493], ["Sc", 0.0632, 0.6419, 0.7713], ["O", 0.7762, 0.4349, 0.9082], ["O", 0.0812, 0.1253, 0.815], ["Sc", 0.8238, 0.8143, 0.9321], ["Sc", 0.1464, 0.9788, 0.9396], ["O", 0.6619, 0.8287, 0.9594], ["O", 0.9191, 0.8957, 0.75], ["O", 0.8155, 0.9953, 0.9065], ["O", 0.993, 0.4774, 0.9612], ["B", 0.2661, 0.9448, 0.7431], ["Sc", 0.3472, 0.8438, 0.6648], ["O", 0.4769, 0.7079, 0.7955], ["Sc", 0.1828, 0.0069, 0.6622], ["O", 0.1777, 0.8022, 0.7401], ["Sc", 0.8397, 0.8253, 0.6652], ["O", 0.1834, 0.6677, 0.6866], ["O", 0.5555, 0.5349, 0.7467], ["Sc", 0.8363, 0.5104, 0.6491], ["O", 0.6811, 0.8363, 0.6406], ["O", 0.5129, 0.8414, 0.6824], ["O", 0.2371, 0.7751, 0.7989], ["O", 0.7545, 0.2995, 0.8547], ["O", 0.2114, 0.0323, 0.7433], ["O", 0.1636, 0.1543, 0.9123], ["Sc", 0.0887, 0.0115, 0.78], ["O", 0.1809, 0.9194, 0.8591], ["Sc", 0.6696, 0.5209, 0.7181], ["Sc", 0.295, 0.1004, 0.882], ["Sc", 0.3301, 0.3097, 0.9351], ["O", 0.0337, 0.5905, 0.8623], ["O", 0.9934, 0.3396, 0.9133], ["O", 0.4804, 0.4986, 0.6396]]}, "definitions": "The barrier for holes is the channel's valence edge less the insulator's, and that for electrons is the insulator's conduction edge less the channel's. By our own rule, the glass's valence edge passes over one filled level for every 20 anions, which in oxides usually puts it 0.2 to 0.7 eV under the highest, and with nitrogen can put it further. Its conduction edge passes over up to as many empty levels that are spread over fewer than ten atoms.", "run_times": ["r²SCAN and HSE06 on the channel's crystal (4 atoms): 11 s on 16 vCPUs (Intel Xeon).", "melt, quench and vibrations of the glass with PET-MAD, 6 runs (105 atoms): 1,580 to 1,895 s each on 4 vCPUs (AMD EPYC).", "r²SCAN relaxation of the glass in the DFT code, 6 runs (105 atoms): 182 to 604 s each on 16 vCPUs (AMD EPYC, Intel Xeon).", "levels of the glass in the DFT code, once with HSE06 and twice with dielectric-dependent PBE0, 6 runs (105 atoms): 257 to 541 s each on 16 vCPUs (AMD EPYC, Intel Xeon).", "melt and quench of the insulator on the channel with PET-MAD, 10 runs (292 atoms): 685 to 6,775 s each on 16 vCPUs (AMD EPYC, Intel Xeon).", "r²SCAN relaxation of the stack in the DFT code, 10 runs (382 atoms): 369 to 1,511 s each on 16 vCPUs (AMD EPYC, Intel Xeon)."]}